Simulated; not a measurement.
{"formula": "C14H8F16I2N2", "space_group": "P-1", "property": "relaxed structure and formation energy", "method": {"name": "r²SCAN+rVV10", "program": "dft", "known_error": "On molecular and organic crystals with hydrogen in our tests, none with a Hubbard U, it put 14 formation energies 0.1 eV per atom below their measured enthalpies, and made volumes 5% too small, on average. Its competing phases and elements may have used any of our builds. Put on one zero, their energies agreed within 0.13 meV per atom in nine of ten, but about one magnetic run in fifty ended in another state."}, "notes": ["The values with spin–orbit coupling rest on a further run, with no atom moved. All the others leave it out.", "The hull is built from a list of measured and predicted phases of these elements, in the same method. Most of those were relaxed by a learned potential and then loosely by DFT, which in a few left the potential's cell as it was.", "The cohesive energy is relative to free atoms, and not to free molecules.", "An organic compound can lie far above the hull and still keep, since its bonds change only over high barriers.", "The groups are judged by their atoms' distances, and leave out bonds to metals.", "A label such as C1 counts that element's sites, in the structure's order.", "The formation energy is relative to graphite, H₂ molecules, N₂ molecules, solid I₂ and F₂ molecules.", "Our list of phases has no other structure of this formula, so none was compared.", "In a crystal of molecules, the gap in r²SCAN+rVV10 was typically 35 to 45% narrower than by G₀W₀ in our tests.", "With spin–orbit coupling a gap in r²SCAN+rVV10 is usually too narrow, so it needn't be nearer the real one than the gap without."], "values": {"formation_energy_eV_per_atom": -0.844, "energy_above_hull_meV_per_atom": 295, "cohesive_energy_eV_per_atom": 4.49, "band_gap_eV": 4.57, "gap_is_direct": false, "least_direct_gap_eV": 4.59, "density_g_per_cm3": 2.49, "volume_Å3_per_atom": 12.12, "magnetic_order": "none", "formation_energy_with_spin_orbit_eV_per_atom": -0.844, "band_gap_with_spin_orbit_eV": 4.32, "least_direct_gap_with_spin_orbit_eV": 4.38, "covalent_groups_of_non_metals_per_formula_unit": {"C8F16I2": 1, "C6H8N2": 1}, "dimensions_of_bonding": 0, "is_polar": false, "nearest_neighbours_Å": {"C–H": 1.09, "C–N": 1.15, "C–F": 1.34, "C–I": 2.17}, "neighbours": {"C1, C5 and C6": "2 F at 1.34 to 1.35 Å (109° apart) and 2 C at 1.55 to 1.57 Å", "C2 and C3": "2 H at 1.09 Å (107 to 108° apart) and 2 C at 1.45 to 1.53 Å (C–C–C 110 to 113°)", "C4": "1 N at 1.15 Å and 1 C at 1.45 Å (N–C–C 179°)", "C7": "2 F at 1.34 and 1.35 Å (108° apart), 1 C at 1.55 Å and 1 I at 2.17 Å", "H1, H2, H3 and H4": "1 C at 1.09 Å", "N": "1 C at 1.15 Å", "I": "1 C at 2.17 Å", "F1, F2, F3, F4, F5, F6, F7 and F8": "1 C at 1.34 to 1.35 Å"}, "lowest_mixture_of_other_formulas": [{"formula": "CF4", "space_group": "C2/c", "share_of_atoms": 0.34, "formation_energy_eV_per_atom": -2.036, "structure_is_from": "the Materials Project"}, {"formula": "NH4(HF)3F", "space_group": "R3c", "share_of_atoms": 0.327, "formation_energy_eV_per_atom": -1.365, "structure_is_from": "the Materials Project"}, {"formula": "C", "share_of_atoms": 0.265}, {"formula": "I2", "share_of_atoms": 0.048}, {"formula": "N2", "space_group": "P4_2/mnm", "share_of_atoms": 0.02, "formation_energy_eV_per_atom": -0.047, "structure_is_from": "the Materials Project"}], "energy_above_that_mixture_meV_per_atom": 295}, "measured": ["Measured at 90 K: a = 5.335 Å, b = 7.392 Å, c = 14.682 Å, α = 93.48°, β = 97.83° and γ = 110.88° (Metrangolo et al., Chemical communications (Cambridge, England), 2004; COD 7102703). The relaxed volume is 4.4% smaller. In the measured cell, the relaxed fractional coordinates put every atom within 0.16 Å of its measured place.", "Measured: volume 12.67 Å³/atom (90 K, diffraction)."], "structure": {"cell": {"a": 5.214, "b": 7.39, "c": 14.3, "alpha": 93.05, "beta": 96.12, "gamma": 111.04}, "sites": [["C", "2i", 0.0209, 0.4332, 0.4598], ["C", "2i", 0.0586, 0.2407, 0.0748], ["C", "2i", 0.0866, 0.9364, 0.9982], ["C", "2i", 0.1055, 0.6396, 0.9149], ["C", "2i", 0.2028, 0.8916, 0.6498], ["C", "2i", 0.2546, 0.7293, 0.5885], ["C", "2i", 0.4575, 0.0183, 0.7215], ["H", "2i", 0.1021, 0.1942, 0.144], ["H", "2i", 0.1181, 0.8862, 0.0676], ["H", "2i", 0.2576, 0.3321, 0.0546], ["H", "2i", 0.2908, 0.0216, 0.9798], ["N", "2i", 0.2404, 0.5467, 0.9074], ["I", "2i", 0.3825, 0.2569, 0.7934], ["F", "2i", 0.0104, 0.193, 0.3015], ["F", "2i", 0.1338, 0.0074, 0.5911], ["F", "2i", 0.1358, 0.5429, 0.3923], ["F", "2i", 0.1941, 0.3495, 0.497], ["F", "2i", 0.3214, 0.9158, 0.3247], ["F", "2i", 0.3945, 0.6438, 0.6435], ["F", "2i", 0.4104, 0.8152, 0.5229], ["F", "2i", 0.4908, 0.0935, 0.2131]], "relaxed_in": "r²SCAN+rVV10", "before_relaxation": {"source": "a measured one from the Crystallography Open Database", "space_group": "P-1", "cell": {"a": 5.335, "b": 7.392, "c": 14.682, "alpha": 93.48, "beta": 97.83, "gamma": 110.88}, "sites": [["C", "2i", 0.0217, 0.4334, 0.4613], ["C", "2i", 0.0629, 0.2406, 0.0757], ["C", "2i", 0.0828, 0.9353, 0.9975], ["C", "2i", 0.0985, 0.6383, 0.9143], ["C", "2i", 0.1948, 0.8889, 0.6514], ["C", "2i", 0.2452, 0.7302, 0.5903], ["C", "2i", 0.4447, 0.0208, 0.7226], ["H", "2i", 0.104, 0.198, 0.136], ["H", "2i", 0.109, 0.888, 0.057], ["H", "2i", 0.236, 0.315, 0.058], ["H", "2i", 0.264, 0.007, 0.982], ["N", "2i", 0.2292, 0.5462, 0.9071], ["I", "2i", 0.368, 0.252, 0.7941], ["F", "2i", 0.0076, 0.198, 0.3022], ["F", "2i", 0.1173, 0.0023, 0.595], ["F", "2i", 0.1363, 0.5435, 0.3978], ["F", "2i", 0.1912, 0.3514, 0.4994], ["F", "2i", 0.3435, 0.9085, 0.3214], ["F", "2i", 0.3853, 0.6454, 0.6439], ["F", "2i", 0.3972, 0.8181, 0.529], ["F", "2i", 0.4928, 0.089, 0.2147]]}}, "notes_on_the_results": {"notes": ["DFT reaches this structure both by itself and after a learned potential has taken the relaxation's first steps. No distortion of lower symmetry was looked for, except any that an order of spins or orbitals brings, so the crystal may be unstable against one.", "The strongest bonds, judged by their lengths, form separate C₈I₂F₁₆ and C₆H₈N₂ groups, and the shortest contact between those is H–H at 2.33 Å. That joins two of one kind of part, and not parts of different kinds. Between atoms other than H it is F–F at 2.69 Å.", "No moments survive from a start with parallel spins.", "The band gap is indirect, from a point near k = (−0.31, 0.62, 0.06) to the zone-boundary point k = (−0.5, 0.5, 0.5). The least direct gap lies at the zone-boundary point k = (−0.5, 0.5, 0.5). Here k is in the reciprocal axes of the conventional cell."]}, "run_times": {"relaxation_and_ground_state": ["The learned potential PET-MAD, first guess at the structure, which DFT may not use (42 atoms): 32 s on 4 vCPUs (AMD EPYC).", "r²SCAN+rVV10 single point, 3 runs (42 atoms): from 9 s to 25 s (both of those: 24 k-points, spin-polarised) on 16 vCPUs, summing to 43 s.", "r²SCAN+rVV10 relaxation, 3 runs (42 atoms): from 14 s (16 k-points, 9 steps) to 55 s (84 k-points, 2 steps) on 16 vCPUs, summing to 87 s.", "r²SCAN+rVV10 single point with band energies, 2 runs (42 atoms, 24 k-points): 21 s (bands at 29 k-points) and 26 s (bands at 70 k-points) on 16 vCPUs (Intel Xeon).", "r²SCAN+rVV10+SOC single point with band energies, 2 runs (42 atoms, 16 k-points): 17 s (bands at 11 k-points) and 49 s (with a search for the band edges over many further k-points) on 16 vCPUs.", "Together these used 67 vCPU-minutes."]}}